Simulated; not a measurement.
{"formula": "CsTl2CuCl5", "space_group": "I422", "property": "electric field gradients and quadrupole couplings", "method": {"name": "r²SCAN+U+rVV10 (U = 3 eV on Cu)", "program": "dft", "known_error": "In our tests on 74 crystals, none a known magnet or with a U, 83 quadrupole couplings lay typically 10% from the measured ones, but small ones can be far off, and in four salts with nearly degenerate d orbitals Fe's Mössbauer splittings were mostly 1.6 to 3 times too large."}, "notes": ["The gradients are for atoms at rest. Vzz is the tensor's principal value of largest size. A coupling is the size of eQVzz/h, for the isotope's tabulated quadrupole moment Q (Stone, IAEA, INDC(NDS)-0833, 2021). A site's number counts its element's sites in the structure's order.", "Spin–orbit coupling is left out, which can move the gradients at and beside Tl. In our tests it moved some heavy elements' by next to nothing, and Bi's in Bi₂Se₃ by over half.", "We haven't compared a gradient at Tl with measurement, so the known error doesn't cover it.", "The gradients are those of the magnetic state, whose order, uneven filling of the orbitals or slight distortion can give a site a gradient or an asymmetry that the structure's symmetry forbids. Where it makes a site's atoms differ, the largest is given. An NQR line leaves out the hyperfine field of that order, which would split it.", "The remaining notes are on the crystal's structure and ground state.", "In our tests on five chlorides and bromides, the gap in r²SCAN with a U was up to 1.5 eV too narrow.", "r²SCAN+U+rVV10 can choose the wrong magnetic order, or give one to a crystal that really has none.", "Where Cu is beyond divalent, the gap and the moments can be false: r²SCAN with a U gave both to LaCuO₃, whose films are paramagnetic metals (Wang et al., arXiv:2504.07369, 2025).", "With a U, an order of the d orbitals can distort a crystal far more than it really does."], "caution": "The crystal's structure or ground state is in some doubt; see the notes after the results.", "values": {"sites": {"Cs1": {"Vzz_1e21_V_per_m2": 0.95, "asymmetry": 0.01, "isotope": "133Cs", "quadrupole_coupling_size_MHz": 0.079, "highest_NQR_line_MHz": 0.017}, "Cs2": {"Vzz_1e21_V_per_m2": -5.97, "asymmetry": 0.01, "isotope": "133Cs", "quadrupole_coupling_size_MHz": 0.495, "highest_NQR_line_MHz": 0.106}, "Tl": {"Vzz_1e21_V_per_m2": -8.58, "asymmetry": 0.35}, "Cu": {"Vzz_1e21_V_per_m2": -17.9, "asymmetry": 0.13, "Vzz_axis": "at right angles to c", "isotope": "63Cu", "quadrupole_coupling_size_MHz": 95.0, "highest_NQR_line_MHz": 47.7}, "Cl1": {"Vzz_1e21_V_per_m2": -3.49, "asymmetry": 0.04, "isotope": "35Cl", "quadrupole_coupling_size_MHz": 6.9, "highest_NQR_line_MHz": 3.45}, "Cl2": {"Vzz_1e21_V_per_m2": 11.7, "asymmetry": 0.23, "isotope": "35Cl", "quadrupole_coupling_size_MHz": 23.1, "highest_NQR_line_MHz": 11.7}}}, "structure": {"cell": {"a": 8.47, "c": 14.339}, "sites": [["Cs", "2a", 0, 0, 0], ["Cs", "2b", 0, 0, 0.5], ["Tl", "8j", 0.166, 0.666, 0.25], ["Cu", "4c", 0, 0.5, 0], ["Cl", "4e", 0, 0, 0.2576], ["Cl", "16k", 0.1299, 0.3463, 0.1022]], "relaxed_in": "r²SCAN+U+rVV10 (U = 3 eV on Cu)", "starting_structure": "a calculated one from the Alexandria database"}, "ground_state": {"method": "r²SCAN+U+rVV10", "program": "dft", "energy_above_hull_meV_per_atom": 24, "magnetic_order": "antiferromagnetic"}, "notes_on_the_results": {"notes": ["Among the atoms of Cu, Vzz lies along 2 different directions.", "By Löwdin's projections, Cu's d orbitals hold 9.43 electrons, and dxy + dx²−y² − (dxz + dyz)/2 − dz² is −0.52, with z along the axis of Vzz. These counts move charge from anions to cations, so they compare only between sites with like neighbours, and to about 0.03 electron. A positive imbalance makes Vzz more positive, but uneven p orbitals, which aren't counted, often outweigh it.", "The remaining notes are on the crystal's structure and ground state.", "The crystal's relaxation began in space group I4/mcm with 18 atoms in the primitive cell, and didn't keep that symmetry.", "The electrons with a U may settle in several states, and this is the lowest that a search found in this cell.", "The ground state's band edges weren't searched for again with spin–orbit coupling, so its gap with that may be too wide."]}, "run_times": {"this_property": ["r²SCAN+U+rVV10 single point with electric field gradients (36 atoms, 64 k-points, spin-polarised): 3.1 min on 16 vCPUs (Intel Xeon).", "r²SCAN+U+rVV10 single point (36 atoms, 64 k-points, spin-polarised): 3.7 min on 16 vCPUs (Intel Xeon).", "Together these used 1.8 vCPU-hours."]}}